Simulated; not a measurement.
{"formula": "C10H15N3OS", "space_group": "P-1", "property": "spin–orbit splittings at the band edges", "method": {"name": "r²SCAN with spin–orbit coupling", "program": "dft", "known_error": "In our tests on 11 semiconductors with no atom heavier than tellurium, r²SCAN's split-off energies were typically 5% under the measured ones (in Carrier and Wei, arXiv:cond-mat/0403409), while its gaps are usually too narrow, and its spin splittings have had only one test against measurement (Sakano et al., arXiv:1205.3005)."}, "notes": ["The bands, and so the gap, were made self-consistent with spin–orbit coupling, with no atom moved.", "The crystal has an inversion, which with time reversal keeps every level twofold, so no band's spins are split.", "Coordinates of k are in the reciprocal axes of the conventional cell.", "The remaining notes are on the crystal's structure and ground state.", "In a crystal of molecules, the gap in r²SCAN+rVV10 was typically 35 to 45% narrower than by G₀W₀ in our tests."], "values": {"r²SCAN_gap_without_the_coupling_eV": 3.32, "r²SCAN_gap_with_the_coupling_eV": 3.32, "valence_top_at": "zone-boundary point k = (0, 0.5, 0)", "conduction_bottom_at": "zone-boundary point k = (0.5, 0, 0)", "valence_spin_splitting_meV": 0, "valence_spin_splitting_coefficient_α_eV_Å": 0, "conduction_spin_splitting_meV": 0, "conduction_spin_splitting_coefficient_α_eV_Å": 0}, "structure": {"cell": {"a": 7.457, "b": 8.141, "c": 9.738, "alpha": 87.57, "beta": 68.09, "gamma": 85.12}, "sites": [["C", "2i", 0.0313, 0.2008, 0.0924], ["C", "2i", 0.0541, 0.3443, 0.6514], ["C", "2i", 0.1911, 0.246, 0.3882], ["C", "2i", 0.1836, 0.7578, 0.8193], ["C", "2i", 0.2172, 0.2418, 0.5361], ["C", "2i", 0.2618, 0.6071, 0.8831], ["C", "2i", 0.3191, 0.0272, 0.7263], ["C", "2i", 0.4283, 0.1588, 0.7295], ["C", "2i", 0.4861, 0.8423, 0.1643], ["C", "2i", 0.4858, 0.2869, 0.6166], ["H", "2i", 0.0536, 0.1818, 0.9766], ["H", "2i", 0.0674, 0.4733, 0.6156], ["H", "2i", 0.0877, 0.0896, 0.134], ["H", "2i", 0.0463, 0.2133, 0.4029], ["H", "2i", 0.0883, 0.6911, 0.3384], ["H", "2i", 0.0673, 0.3322, 0.7593], ["H", "2i", 0.1153, 0.3024, 0.0972], ["H", "2i", 0.2093, 0.3714, 0.3433], ["H", "2i", 0.2066, 0.7328, 0.7039], ["H", "2i", 0.1836, 0.5012, 0.8792], ["H", "2i", 0.2414, 0.6275, 0.9982], ["H", "2i", 0.2985, 0.1623, 0.3092], ["H", "2i", 0.3554, 0.8949, 0.8978], ["H", "2i", 0.4157, 0.5771, 0.8211], ["H", "2i", 0.4256, 0.41, 0.4543], ["O", "2i", 0.3881, 0.6192, 0.3883], ["N", "2i", 0.2974, 0.8975, 0.8173], ["N", "2i", 0.4052, 0.2998, 0.5122], ["N", "2i", 0.4166, 0.8451, 0.0756], ["S", "2i", 0.2148, 0.0235, 0.5938]], "relaxed_in": "r²SCAN+rVV10", "starting_structure": "a measured one from the Crystallography Open Database"}, "ground_state": {"method": "r²SCAN+rVV10", "program": "dft", "energy_above_hull_meV_per_atom": 161, "magnetic_order": "none"}, "notes_on_the_results": {"notes": ["Without the coupling, neither edge is a threefold level that lies clear of the other bands, so no split-off energy is given.", "The remaining notes are on the crystal's structure and ground state.", "Its volume ends 7% smaller than in the measured structure from which it began. The calculation leaves out thermal and zero-point expansion."]}, "run_times": {"this_property": ["r²SCAN single point, 2 runs (60 atoms): 10 s (3×3×3 k-mesh) and 17 s (80 k-points) on 16 vCPUs.", "r²SCAN single point with band energies, 3 runs (60 atoms, 3×3×3 k-mesh): from 13 s (bands at 15 k-points) to 23 s (bands at 62 k-points) on 16 vCPUs, summing to 57 s.", "r²SCAN+SOC single point with band energies (60 atoms, 3×3×3 k-mesh, with a search for the band edges over many further k-points): 30 s on 16 vCPUs (Intel Xeon).", "Together these used 30 vCPU-minutes."]}}